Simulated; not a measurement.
{"formula": "KSrRhO3", "space_group": "C2/m", "property": "relaxed structure and formation energy", "method": {"name": "r²SCAN", "program": "dft", "known_error": "On oxides and halides in our tests, it missed measured formation enthalpies by 0.07 eV per atom and volumes by 1% on average. Its competing phases and elements may have used any of our builds. Put on one zero, their energies agreed within 0.13 meV per atom in nine of ten, but about one magnetic run in fifty ended in another state."}, "notes": ["A learned potential took the relaxation's first steps, and DFT finished it. No distortion of lower symmetry was looked for, except any that an order of spins or orbitals brings, so the crystal may be unstable against one.", "The hull is built from a list of measured and predicted phases of these elements, in the same method. Most of those were relaxed by a learned potential and then loosely by DFT, which in a few left the potential's cell as it was.", "In our tests the cohesive energies of 22 transition metals missed by 0.4 eV per atom on average, and a compound carries its elements' errors in proportion.", "The states at the Fermi level are averaged over about 0.1 eV.", "A label such as O1 counts that element's sites, in the structure's order.", "The formation energy is relative to bcc K, fcc Sr (ferromagnetic in r²SCAN, unlike the real metal; the moments lower that metal by about 8 meV per Sr atom), fcc Rh and O₂ molecules.", "Our list of phases has no other structure of this formula, so none was compared.", "Without a U, r²SCAN can turn an insulating oxide or halide with moments into a metal.", "The calculation leaves out spin–orbit coupling, which is strong on Rh, and can change or remove the moments, and with them the order and any gap.", "r²SCAN can give a metal moments that are too large, or that the real one lacks, and can choose the wrong order."], "values": {"formation_energy_eV_per_atom": -1.795, "energy_above_hull_meV_per_atom": 49, "cohesive_energy_eV_per_atom": 4.56, "band_gap_eV": 0.0, "states_at_fermi_level_per_eV_per_atom": 0.28, "unenhanced_sommerfeld_coefficient_mJ_per_K2_per_mol_of_atoms": 0.66, "density_g_per_cm3": 4.8, "volume_Å3_per_atom": 16.0, "magnetic_order": "antiferromagnetic", "kind_of_order_is_decided_in_this_method": true, "net_moment_μB_per_formula_unit": 0.0, "dimensions_of_bonding": 3, "is_polar": false, "nearest_neighbours_Å": {"Rh–O": 1.92, "Sr–O": 2.5, "K–O": 2.72}, "neighbours": {"K": "7 O at 2.72 to 2.92 Å", "Sr": "7 O (1 at 2.50, 3 at 2.57 and 3 at 2.60 Å)", "Rh": "4 O (1 at 1.92, 1 at 1.94 and 2 at 1.97 Å) [RhO₄ square]", "O1": "2 Rh at 1.97 Å (177° apart), 2 Sr at 2.57 and 2.60 Å and 2 K at 2.79 and 2.82 Å", "O2": "1 Rh at 1.94 Å, 3 Sr (1 at 2.50 and 2 at 2.60 Å) and 2 K at 2.92 Å", "O3": "1 Rh at 1.92 Å, 2 Sr at 2.57 Å and 3 K (1 at 2.72 and 2 at 2.86 Å)"}, "shortest_distances_of_other_pairs_Å": {"Sr–Rh": 3.28, "K–Rh": 3.38, "Rh–Rh": 3.51, "K–Sr": 3.72, "Sr–Sr": 3.74, "K–K": 3.74}, "lowest_mixture_of_other_formulas": [{"formula": "KRhO2", "space_group": "R-3m", "share_of_atoms": 0.667, "formation_energy_eV_per_atom": -1.278, "structure_is_by_analogy": true}, {"formula": "SrO", "space_group": "Fm-3m", "share_of_atoms": 0.333, "formation_energy_eV_per_atom": -2.976, "structure_is_from": "the Materials Project"}], "energy_above_that_mixture_meV_per_atom": 49}, "structure": {"cell": {"a": 13.381, "b": 3.941, "c": 7.575, "beta": 105.94}, "sites": [["K", "4i", 0.1452, 0, 0.0675], ["Sr", "4i", 0.1518, 0, 0.5792], ["Rh", "4i", 0.496, 0, 0.7298], ["O", "4i", 0.0041, 0, 0.2781], ["O", "4i", 0.3451, 0, 0.6439], ["O", "4i", 0.3552, 0, 0.206]], "relaxed_in": "r²SCAN", "before_relaxation": {"source": "a calculated one from the Alexandria database", "space_group": "C2/m", "cell": {"a": 13.515, "b": 3.996, "c": 7.752, "beta": 106.1}, "sites": [["K", "4i", 0.1439, 0, 0.067], ["Sr", "4i", 0.1514, 0, 0.5785], ["Rh", "4i", 0.4961, 0, 0.7267], ["O", "4i", 0.0043, 0, 0.2826], ["O", "4i", 0.3444, 0, 0.642], ["O", "4i", 0.3543, 0, 0.2075]]}}, "notes_on_the_results": {"notes": ["Through its 7 O, Sr shares edges with 5 Sr and 4 Rh, and a corner with 1 Rh. Through its 4 O, Rh shares edges with 4 Sr, and corners with 1 Sr and 2 Rh (Rh–O–Rh 177°). That count leaves out K.", "It has no gap, as the valence and conduction bands overlap, by at least 0.61 eV."]}, "run_times": {"relaxation_and_ground_state": ["The learned potential PET-MAD, first guess at the structure, which DFT may not use (12 atoms): 10 s on 4 vCPUs (AMD EPYC).", "r²SCAN single point, 2 runs (12 atoms): 14 s (144 k-points, light settings) and 30 s (60 k-points, spin-polarised) on 4 vCPUs (Intel Xeon).", "r²SCAN single point, 18 runs (spin-polarised): from 11 s (12 atoms, 144 k-points, light settings) to 72 s (12 atoms, 640 k-points) on 16 vCPUs, summing to 8.2 min.", "r²SCAN relaxation, 4 runs (spin-polarised): from 38 s (12 atoms, 225 k-points, 8 steps) to 2.5 min (24 atoms, 320 k-points, 4 steps) on 16 vCPUs (Intel Xeon), summing to 5.8 min.", "r²SCAN single point with band energies, 2 runs (12 atoms, 640 k-points, spin-polarised): 83 s (bands at 31 k-points) and 86 s (bands at 320 k-points) on 16 vCPUs (Intel Xeon).", "Together these used 4.5 vCPU-hours."]}}